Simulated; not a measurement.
{"material": "Fm-3m ErSb(100) on Fm-3m InTe(100)", "family": "joints between two conductors", "design": {"substrate": "InTe", "film": "ErSb", "fit": 1}, "method": "One abrupt interface between two stoichiometric slabs in vacuum, at 0 K, with the film strained to the substrate. Indices are on the axes of each space group's standard setting. Each crystal was relaxed beforehand in r²SCAN+rVV10 in VASP. The learned potential PET-MAD ranked its faces and endings, and with D3 chose the arrangement, and but for magnetic metals and some other magnets set the film's thinning and inner displacements and each slab's far face, which DFT holds as they are. r²SCAN+rVV10 in our DFT code (PAW, 480 eV, dipole correction) relaxed up to 6 Å on each side of the interface, and the same atoms of each slab alone, for up to three pairs of endings. The values are those of the pair with the highest work of separation less the cost of its two cuts, which is the potential's less what the bare slabs gain in DFT.", "check_against_measurements": {"summary": "The works were compared with published values for 30 pairs. The 6 pairs of solid elements, whose values rest on estimated surface energies, were 0.27 J/m² off (root mean square), but the 24 of a metal on a carbide, nitride or boride, mostly measured as liquid drops and then raised by 28% (the median by which the solid metals' calculated surface energies exceed their liquids' measured surface tensions), were 1.3 J/m² too high on average, and their differences hardly beat predicting none (1.15 against 1.26 J/m²). The work functions of 41 faces, nearly all of elements, were 0.31 eV off, and 0.11 eV too low on average. Works between other compounds, and the distance, are unchecked. About a fifth of the library was added after this comparison: most of its magnets, ordered alloys and semimetals, every crystal of over 24 atoms, and those with Pr, Nd or a noble gas.", "properties": {"work of separation": {"bar": "missed, with an error in a change of 1.18 J/m², against a bar of 0.45 and 1.44 for predicting no change", "least_change_taken_as_resolved": "1.45 J/m²"}, "contact potential": {"bar": "missed, with an error in a change of 0.41 eV, against a bar of 0.30 and 0.82 for predicting no change", "least_change_taken_as_resolved": "0.45 eV"}}}, "known_limit": "Where our DFT code holds a lanthanide's 4f shell in the core, it uses pslibrary's PAW files with an added f projector. That projector was set by agreement with VASP, so a repeat in VASP isn't wholly independent.", "warnings": ["The 4f electrons of Er are held in the core, as for a trivalent atom, by pslibrary's PAW files with an added f projector that was set by agreement with VASP.", "Nothing tests how far the two crystals would react in time, or whether this interface could be grown. Other faces, endings or oxygen contents can give very different values."], "caution": "Some of these results are doubtful; see the notes after them.", "substrate": {"formula": "InTe", "space_group": "Fm-3m", "lattice_lengths_A": [6.197, 6.197, 6.197], "face": "(100)", "cells_in_the_ending": 1, "outer_planes_before_relaxing": "InTe, InTe at 3.1 Å", "on_the_relaxed_bare_face": "each element's outermost atom lies at a depth of 0.0 Å for Te and 0.3 Å for In", "bare_work_function_eV": 4.45}, "film": {"formula": "ErSb", "space_group": "Fm-3m", "lattice_lengths_A": [6.12, 6.12, 6.12], "face": "(100)", "cells_in_the_ending": 1, "outer_planes_before_relaxing": "ErSb, ErSb at 3.1 Å", "on_the_relaxed_bare_face": "each element's outermost atom lies at a depth of 0.0 Å for Sb and 0.2 Å for Er", "note": "The lattice lengths are the unstrained crystal's, and the bare levels the strained film's.", "bare_work_function_eV": 4.12}, "fit": "1 cell of ErSb(100) on 1 of InTe(100), with [01-1] along [011], in 19.2 Å² and 16 atoms; the film is strained by +1.3% and +1.3% in the plane and −0.1% along its normal", "values": {"work_of_separation_J_per_m2": 0.98, "shortest_distance_across_A": 3.04, "contact_potential_eV": -0.33}, "standard_errors": {}, "definitions": {"work_of_separation_J_per_m2": "The energy to part the interface into two relaxed slabs, with the film still strained.", "shortest_distance_across_A": "The shortest distance between an atom of the substrate and one of the film.", "contact_potential_eV": "The film's work function less the substrate's, on the bare faces that join."}, "search": ["the learned potential PET-MAD, with D3's dispersion, relaxed 32 placings, and has a work of separation of 0.97 J/m² for this one", "InTe ends, before relaxing and in one cell of its face, in InTe, InTe at 3.1 Å", "ErSb ends, before relaxing and in one cell of its face, in ErSb, ErSb at 3.1 Å", "the potential has no spin, and was given Y in place of Er"], "other_endings": [], "bonding": "shortest distance across 3.04 Å (Sb–In, the film's atom first); contacts within 1.17 times their covalent radii and 0.7 Å of both atoms' shortest: Sb–In 5.2 per nm² at 3.04 Å, Er–Te 5.2 per nm² at 3.14 Å", "structure": {"cell_A": [[4.382, 0.0, 0.0], [0.0, 4.382, 0.0], [0.0, 0.0, 35.84]], "symbols": "In Te In Te In Te In Te Er Sb Er Sb Er Sb Er Sb", "substrate_atoms": 8, "positions_from_the_learned_potential_A": [[2.19, 2.18, 7.22], [4.38, 4.38, 6.94], [0.0, 4.38, 10.05], [2.19, 2.19, 10.23], [2.19, 2.2, 13.35], [4.37, 0.01, 13.27], [4.37, 0.0, 16.41], [2.18, 2.2, 16.47], [4.37, 0.02, 28.66], [2.18, 2.21, 28.9], [2.18, 2.21, 25.75], [4.37, 0.02, 25.67], [4.37, 0.03, 22.59], [2.17, 2.22, 22.66], [2.17, 2.22, 19.61], [4.37, 0.03, 19.47]], "relaxed_positions_A": [[2.19, 2.18, 7.22], [4.38, 4.38, 6.94], [0.0, 4.38, 10.05], [2.19, 2.19, 10.23], [2.18, 2.21, 13.41], [4.37, 0.02, 13.33], [4.37, 0.01, 16.53], [2.18, 2.2, 16.53], [4.37, 0.02, 28.68], [2.18, 2.21, 28.92], [2.18, 2.21, 25.76], [4.37, 0.02, 25.69], [4.37, 0.02, 22.66], [2.18, 2.21, 22.7], [2.18, 2.21, 19.68], [4.37, 0.02, 19.57]], "largest_force_eV_per_A": 0.013}, "notes_on_the_results": {"warnings": ["ErSb has few states at its Fermi level, which its faces, strain or doping can therefore move, and it's calculated without spin–orbit coupling."]}, "run_times": ["structure search with the learned potential PET-MAD and D3 (16 atoms): 56 s on 16 vCPUs (Intel Xeon).", "r²SCAN+rVV10 relaxation of a slab in our DFT code, 3 runs (8 to 16 atoms): 22 to 68 s each on 16 vCPUs (Intel Xeon).", "r²SCAN+rVV10 single point of a slab in our DFT code, 3 runs (8 to 16 atoms): 26 to 57 s each on 16 vCPUs (AMD EPYC, Intel Xeon)."]}